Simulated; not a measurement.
{"formula": "ScNiBi", "space_group": "F-43m", "property": "surface energy and band edges", "of": {"face": "(1 1 1)", "terminations": ["Bi, with Ni at 0.90 Å beneath it as cut", "Sc, with Ni at 0.90 Å beneath it as cut"]}, "method": {"name": "r²SCAN on a slab, with HSE06 for the band edges that are marked so", "program": "dft", "known_error": "In our tests on ten faces, ionisation energies were on average 0.4 eV off in HSE06 and 0.8 in r²SCAN, and up to 1.1 and 1.7 too low (MgO), and seven faces' affinities 0.3 and 0.4 eV off on average, and up to 0.9 and 1.2; the surface energy is untested."}, "notes": ["The slab has no spin, so any moment that Ni would take up at the face is left out.", "The band edges given are the crystal's own.", "The surface stress is rough: in our test on one face of a metal, it went from 0.8 to 1.9 N/m with the mesh and the thickness.", "The cut breaks 18.0 Sc–Bi (3.10 Å), 6.0 Ni–Bi (2.69 Å) and 6.0 Sc–Ni (2.69 Å) bonds per nm², for the two new faces together.", "The slab's two sides differ, so its energy and stress are their means, and any pair of numbers is in the order of the terminations.", "The slab is bare and stoichiometric. A learned potential (PET-OMat) chose its cut and starting positions, from which r²SCAN relaxed it, with its middle held. A reconstruction may have been missed.", "The remaining notes are on the crystal's structure and ground state.", "Without spin–orbit coupling, the gap in r²SCAN of a compound of Pb, Bi or Po can be far wider than the real one, as it is in PbTe and Bi₂Te₃."], "caution": "Some of these results are doubtful; see the notes after them.", "structure": {"cell": {"a": 6.21}, "sites": [["Sc", "4a", 0, 0, 0], ["Ni", "4c", 0.25, 0.25, 0.25], ["Bi", "4b", 0.5, 0.5, 0.5]], "relaxed_in": "r²SCAN", "starting_structure": "a calculated one from the Materials Project", "slab": {"atoms": 18, "thickness_A": 21.5, "surface_cell": {"a": 4.39, "b": 4.39, "gamma": 120.0}}}, "values": {"mean_surface_energy_J_per_m2": 1.53, "ionisation_energy_eV": [4.63, 3.31], "electron_affinity_eV": [4.37, 3.05], "ionisation_energy_hse06_eV": [4.63, 3.4], "electron_affinity_hse06_eV": [4.37, 3.14], "work_function_eV": [4.72, 3.4], "mean_tensile_surface_stress_averaged_over_directions_N_per_m": 1.2, "outer_atoms_move_out_from_slab_middle_A": [{"Bi": -0.06}, {"Sc": -0.05}]}, "ground_state": {"method": "r²SCAN", "program": "dft", "energy_above_hull_meV_per_atom": 0, "magnetic_order": "none"}, "notes_on_the_results": {"notes": ["The slab has no gap, because its faces have states of their own or charge passes between them. Moments or a larger reconstruction could open a gap and lower the energy.", "HSE06 was run on a mesh that is coarse for a slab with no gap, so its band edges are less sure.", "The values leave out spin–orbit coupling, which takes the crystal's gap from 0.26 to 0.21 eV, and can move both band edges."]}, "run_times": {"this_property": ["The learned potential PET-OMat, first guess at the structure, which DFT may not use (3 atoms): 8 s on 4 vCPUs (Intel Xeon).", "The learned potential PET-OMat, screening and relaxations of candidate slabs, 3 runs (at most 128 atoms): from 24 s (1 face) to 65 s (7 faces) on 16 vCPUs, summing to 1.9 min.", "r²SCAN relaxation in a fixed cell, 10 runs (cell with vacuum): from 11 s (12 atoms, 81 k-points, 3 steps) to 66 s (42 atoms, 36 k-points, 4 steps) on 16 vCPUs (AMD EPYC), summing to 5.2 min.", "r²SCAN relaxation in a fixed cell (12 atoms, 36 k-points, cell with vacuum, 4 steps): 27 s on 4 vCPUs (AMD EPYC).", "r²SCAN single point, 14 runs: from 11 s (3 atoms, 490 k-points) to 75 s (21 atoms, 35 k-points, cell with vacuum) on 4 vCPUs (AMD EPYC), summing to 8.7 min.", "r²SCAN single point, 8 runs (cell with vacuum): from 25 s (18 atoms, 169 k-points) to 94 s (42 atoms, 81 k-points) on 16 vCPUs (AMD EPYC), summing to 5.8 min.", "r²SCAN single point with band energies, 2 runs (cell with vacuum): 54 s (30 atoms, 35 k-points, bands at 26 k-points) and 1.7 min (42 atoms, 81 k-points, bands at 16 k-points) on 16 vCPUs (AMD EPYC).", "r²SCAN single point with band energies, 2 runs (3 atoms, bands at 1 k-point): 6 s (6×6×6 k-mesh) and 6 s (7×7×7 k-mesh) on 4 vCPUs (AMD EPYC).", "HSE06 single point with band energies (3 atoms, 6×6×6 k-mesh, bands at 1 k-point): 12 s on 16 vCPUs (AMD EPYC).", "HSE06 single point, 4 runs (cell with vacuum): from 2.0 min (12 atoms, 25 k-points) to 41 min (30 atoms, 16 k-points) on 16 vCPUs (AMD EPYC), summing to 53 min.", "Together these used 19 vCPU-hours.", "These runs were for 4 cuts of its faces together."]}}